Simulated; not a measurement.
{"formula": "LiYS2", "space_group": "R-3m", "property": "orbital make-up of the electronic states", "method": {"name": "r²SCAN, with Löwdin's projections of the states", "program": "our DFT code", "known_error": "In our tests on 61 crystals, our DFT code and VASP agreed within 0.05 eV on a centre and 1 point on a share nine times in ten, but another choice of orbitals often changes a share by 10 to 60% of itself, and typically moves a centre by 0.1 eV, or by 0.3 for an early metal's d and 0.7 for a metal's p."}, "notes": ["Our DFT code projects the states on free atoms' orbitals, made orthogonal by Löwdin's method, and our own script averages over energy, so counts and shares are approximate.", "A shell's centre is the mean energy of the middle 80% of its filled states, over all its element's atoms, and its marks are the means around their 10% and 90% points. Its count includes its share of the bonds, so a formally empty shell has one too.", "Energies are from the valence-band top, and states are counted down to −17 eV. A shell may have gaps between its marks, so its centre is a mean and needn't be a level. Weight in a distant band can pull a mark far out, and the centre too.", "The shares of the highest filled and the lowest empty state are means over any states that are degenerate with them. Those within 0.3 eV can differ, since a flatter band nearby can outweigh that state.", "The rest of the states lies in shells that aren't named, such as most elements' outer s, or in no orbital, as between the atoms. Most metals' empty p shells aren't projected on, so their neighbours' counts and shares take in part of that weight.", "The d shell of Y is wide enough to take in part of the neighbours' states, so its weight in the filled states can be too high.", "The remaining notes are on the crystal's structure and ground state.", "The gap in r²SCAN is typically 20 to 30% too narrow, by our tests."], "structure": {"cell": {"a": 3.909, "c": 18.524}, "sites": [["Li", "3a", 0, 0, 0], ["Y", "3b", 0, 0, 0.5], ["S", "6c", 0, 0, 0.2499]], "relaxed_in": "r²SCAN", "starting_structure": "a calculated one from the Materials Project"}, "values": {"filled_shells": {"Y 4d": {"electrons_per_atom": 1.8, "centre_eV": null, "lower_mark_eV": null, "upper_mark_eV": -1.2}, "S 3p": {"electrons_per_atom": 4.9, "centre_eV": -1.76, "lower_mark_eV": -3.0, "upper_mark_eV": -0.7}}, "shares_within_0.3_eV_of_the_valence_band_top_percent": {"S 3p": 96, "Y 4d": 1, "the rest": 2}, "shares_within_0.3_eV_of_the_conduction_band_bottom_percent": {"Y 4d": 81, "S 3p": 10, "the rest": 10}, "shares_of_the_highest_filled_state_percent": {"S 3p": 98, "the rest": 2}, "shares_of_the_lowest_empty_state_percent": {"Y 4d": 82, "S 3p": 8, "the rest": 9}}, "ground_state": {"method": "r²SCAN", "program": "our DFT code", "energy_above_hull_meV_per_atom": 0, "magnetic_order": "none"}, "notes_on_the_results": {"notes": ["Part of Y 4d lies far down, among the s bands, which pull its lower mark down to −11.4 eV, and can pull its centre too, which comes out at −3.13 eV, so neither is given as a value."]}, "run_times": {"this_property": ["Our DFT code, r²SCAN single point with density of states (4 atoms, 8×8×8 k-mesh, 17×17×17 k-mesh for the density of states): 15 s on 4 vCPUs (AMD EPYC)."]}}